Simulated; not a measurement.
{"formula": "La2CoS", "space_group": "Cmcm", "property": "electric field gradients and quadrupole couplings", "method": {"name": "r²SCAN+rVV10", "program": "dft", "known_error": "In our tests on 74 crystals, none a known magnet or with a U, 83 quadrupole couplings lay typically 10% from the measured ones, but small ones can be far off, and in four salts with nearly degenerate d orbitals Fe's Mössbauer splittings were mostly 1.6 to 3 times too large."}, "notes": ["The gradients are for atoms at rest. Vzz is the tensor's principal value of largest size. A coupling is the size of eQVzz/h, for the isotope's tabulated quadrupole moment Q (Stone, IAEA, INDC(NDS)-0833, 2021). A site's number counts its element's sites in the structure's order.", "The gradients are those of the magnetic state, whose order, uneven filling of the orbitals or slight distortion can give a site a gradient or an asymmetry that the structure's symmetry forbids. Where it makes a site's atoms differ, the largest is given. An NQR line leaves out the hyperfine field of that order, which would split it.", "The remaining notes are on the crystal's structure and ground state.", "r²SCAN+rVV10 can give a metal moments that are too large, or that the real one lacks, and can choose the wrong order."], "caution": "Some of these results are doubtful; see the notes after them.", "structure": {"cell": {"a": 4.146, "b": 24.284, "c": 4.063}, "sites": [["La", "4c", 0, 0.0667, 0.25], ["La", "4c", 0, 0.3099, 0.25], ["Co", "4c", 0, 0.4786, 0.25], ["S", "4c", 0, 0.1899, 0.25]], "relaxed_in": "r²SCAN+rVV10", "starting_structure": "a calculated one from the Alexandria database"}, "values": {"sites": {"La1": {"Vzz_1e21_V_per_m2": -4.21, "asymmetry": 0.68, "isotope": "139La", "quadrupole_coupling_size_MHz": 21.0, "highest_NQR_line_MHz": 4.27}, "La2": {"Vzz_1e21_V_per_m2": 5.55, "asymmetry": 0.23, "isotope": "139La", "quadrupole_coupling_size_MHz": 27.7, "highest_NQR_line_MHz": 5.9}, "Co": {"Vzz_1e21_V_per_m2": 1.31, "asymmetry": 0.03, "Vzz_axis": "along c", "isotope": "59Co", "quadrupole_coupling_size_MHz": 13.3, "highest_NQR_line_MHz": 2.85}, "S": {"Vzz_1e21_V_per_m2": 0.65, "asymmetry": 0.27, "isotope": "33S", "quadrupole_coupling_size_MHz": 1.09, "highest_NQR_line_MHz": 0.551}}}, "ground_state": {"method": "r²SCAN+rVV10", "program": "dft", "energy_above_hull_meV_per_atom": 80, "magnetic_order": "antiferromagnetic"}, "notes_on_the_results": {"notes": ["By Löwdin's projections, Co's d orbitals hold 7.81 electrons, and dxy + dx²−y² − (dxz + dyz)/2 − dz² is +0.18, with z along the axis of Vzz. These counts move charge from anions to cations, so they compare only between sites with like neighbours, and to about 0.03 electron. A positive imbalance makes Vzz more positive, but uneven p orbitals, which aren't counted, often outweigh it.", "At La1, La2 and S, a coarser mesh of k-points may change the gradient by up to a quarter, or by 0.04 × 10²¹ V/m² where it is small."]}, "run_times": {"this_property": ["r²SCAN+rVV10 single point with electric field gradients, 2 runs (16 atoms, spin-polarised): 98 s (216 k-points) and 2.3 min (448 k-points) on 16 vCPUs (Intel Xeon).", "r²SCAN+rVV10 single point (16 atoms, 216 k-points, spin-polarised): 2.0 min on 16 vCPUs (Intel Xeon).", "Together these used 96 vCPU-minutes."]}}